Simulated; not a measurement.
{"formula": "Ba3Te2S", "space_group": "Immm", "property": "band gap", "method": {"name": "HSE06, without phonons or spin–orbit coupling, but for the values that name the coupling", "program": "dft", "known_error": "In our tests on 150 semiconductors to which it gave 1 to 4 eV, HSE06 missed the measured gap by 0.3 eV on average, and was up to about 1 eV too narrow in ionic ones."}, "notes": ["The change that spin–orbit coupling makes to the gap is from HSE06 made self-consistent with it.", "In our tests on 16 gaps under 4 eV, HSE06 with the coupling was 0.2 eV narrower than measured on average, and it can be 1 eV narrower in an ionic crystal.", "Coordinates of k are in the reciprocal axes of the conventional cell."], "caution": "The crystal's structure or ground state is in some doubt; see the notes after the results.", "values": {"band_gap_eV": 2.3, "gap_type": "indirect", "valence_top_at": "Γ", "conduction_bottom_at": "zone-boundary point k = (0.5, 0, 0.5)", "least_direct_gap_eV": 2.59, "least_direct_gap_at": "zone-boundary point k = (0, 0, 1)", "band_gap_with_spin_orbit_eV": 2.08, "least_direct_gap_with_spin_orbit_eV": 2.47}, "structure": {"cell": {"a": 4.781, "b": 6.851, "c": 14.483}, "sites": [["Ba", "2a", 0, 0, 0], ["Ba", "4i", 0, 0, 0.3485], ["Te", "4j", 0.5, 0, 0.1707], ["S", "2d", 0.5, 0, 0.5]], "relaxed_in": "r²SCAN+rVV10", "starting_structure": "a calculated one from the Alexandria database"}, "ground_state": {"method": "r²SCAN+rVV10", "program": "dft", "energy_above_hull_meV_per_atom": 40, "band_gap_eV": 1.87, "band_gap_with_spin_orbit_eV": 1.67, "magnetic_order": "none"}, "notes_on_the_results": {"notes": ["The remaining notes are on the crystal's structure and ground state.", "Another structure of this formula, one from OQMD in space group P-3m1, lies 12 meV per atom below the crystal."]}, "run_times": {"this_property": ["HSE06 single point with band energies, 3 runs (6 atoms): from 7 s (16 k-points, bands at 1 k-point) to 17 s (48 k-points, bands at 2 k-points) on 16 vCPUs (AMD EPYC), summing to 36 s.", "HSE06+SOC single point with band energies (6 atoms, 16 k-points, bands at 1 k-point): 30 s on 16 vCPUs (AMD EPYC).", "Together these used 18 vCPU-minutes."]}}